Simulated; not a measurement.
{"formula": "NiPd5Al2", "space_group": "Pbam", "property": "electric field gradients and quadrupole couplings", "method": {"name": "r²SCAN", "program": "our DFT code", "known_error": "In our tests on 74 crystals, none a known magnet or with a U, 83 quadrupole couplings lay typically 10% from the measured ones, but small ones can be far off, and in four salts with nearly degenerate d orbitals Fe's Mössbauer splittings were mostly 1.6 to 3 times too large."}, "notes": ["The gradients are for atoms at rest. Vzz is the tensor's principal value of largest size. A coupling is the size of eQVzz/h, for the isotope's tabulated quadrupole moment Q (Stone, IAEA, INDC(NDS)-0833, 2021). A site's number counts its element's sites in the structure's order.", "The gradient at Ni is less sure than the known error says. In our repeats of gradients over 0.3 × 10²¹ V/m² that passed our other checks, our DFT code's and VASP's sizes differed by over a quarter at 17 of 48 sites of Ni and 12 of 44 of Ir, against 4% of all others.", "The gradients are those of the magnetic state, whose order, uneven filling of the orbitals or slight distortion can give a site a gradient or an asymmetry that the structure's symmetry forbids. Where it makes a site's atoms differ, the largest is given. An NQR line leaves out the hyperfine field of that order, which would split it.", "The remaining notes are on the crystal's structure and ground state.", "r²SCAN can give a metal moments that are too large, or that the real one lacks, and can choose the wrong order."], "caution": "Some of these results are doubtful; see the notes after them.", "values": {"sites": {"Ni": {"Vzz_1e21_V_per_m2": 4.06, "asymmetry": 0.07, "isotope": "61Ni", "quadrupole_coupling_size_MHz": 15.9, "highest_NQR_line_MHz": 7.96}, "Pd1": {"Vzz_1e21_V_per_m2": -6.32, "asymmetry": 0.32, "isotope": "105Pd", "quadrupole_coupling_size_MHz": 101, "highest_NQR_line_MHz": 29.7}, "Pd2": {"Vzz_1e21_V_per_m2": -6.13, "asymmetry": 0.05, "isotope": "105Pd", "quadrupole_coupling_size_MHz": 97.8, "highest_NQR_line_MHz": 29.3}, "Pd3": {"Vzz_1e21_V_per_m2": -5.42, "asymmetry": 0.24, "isotope": "105Pd", "quadrupole_coupling_size_MHz": 86.6, "highest_NQR_line_MHz": 25.7}, "Al": {"Vzz_1e21_V_per_m2": 0.66, "asymmetry": 0.16, "Vzz_axis": "at 86° to its shortest bond (to Pd)", "isotope": "27Al", "quadrupole_coupling_size_MHz": 2.34, "highest_NQR_line_MHz": 0.698}}}, "structure": {"cell": {"a": 5.353, "b": 10.584, "c": 3.952}, "sites": [["Ni", "2a", 0, 0, 0], ["Pd", "2c", 0, 0.5, 0], ["Pd", "4g", 0.0717, 0.2369, 0], ["Pd", "4h", 0.2063, 0.8863, 0.5], ["Al", "4h", 0.2007, 0.6306, 0.5]], "relaxed_in": "r²SCAN", "starting_structure": "a calculated one from the Alexandria database"}, "ground_state": {"method": "r²SCAN", "program": "our DFT code", "energy_above_hull_meV_per_atom": 55, "magnetic_order": "ferromagnetic"}, "notes_on_the_results": {"notes": ["By Löwdin's projections, Al's p orbital along the axis of Vzz holds 0.71 electrons, and the two across it 0.71 each on average. These counts move charge from anions to cations, so they compare only between sites with like neighbours, and to about 0.03 electron. In our tests an imbalance of under 0.2 electron followed the gradient poorly.", "The gradient at Pd1, Pd2 and Pd3 is what is left of large parts that cancel. In our repeats of gradients over 0.3 × 10²¹ V/m² that passed our other checks, our DFT code's and VASP's sizes differed by over a quarter at 3 of 36 sites of Pd and 12 of 55 of Pt.", "At Ni, Pd1, Pd2 and Pd3, a coarser mesh of k-points may change the gradient by up to a quarter, or by 0.04 × 10²¹ V/m² where it is small."]}, "run_times": {"this_property": ["Our DFT code, r²SCAN single point with electric field gradients, with its SCF unconverged, 2 runs (16 atoms, 864 k-points, spin-polarised): 14 to 27 min each on 16 vCPUs (Intel Xeon).", "Our DFT code, r²SCAN single point with electric field gradients, 2 runs (16 atoms, spin-polarised): 6.4 min (420 k-points) and 13 min (864 k-points) on 32 vCPUs (Intel Xeon).", "Our DFT code, r²SCAN single point (16 atoms, 440 k-points, spin-polarised): 12 min on 32 vCPUs (Intel Xeon).", "Together these used 28 vCPU-hours."]}}